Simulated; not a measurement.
{"formula": "BaHo2CuO5", "space_group": "Pnma", "property": "relaxed structure and ground state", "method": {"name": "r²SCAN+D4", "program": "our DFT code", "in_general": "The crystal is relaxed with density functional theory in our DFT code, a plane-wave PAW code, using r²SCAN+D4, with spin. That is r²SCAN, a meta-GGA functional, with the D4 correction for dispersion forces. DFT starts from a learned potential's guess (PET-MAD or PET-OMat) where that lies near the starting structure, and from the starting structure too where the guess goes far. A few collinear magnetic orders are tried wherever a moment survives, and the relaxation keeps the starting symmetry unless such an order lowers it. All this is at 0 K, for perfectly ordered crystals, without zero-point energy, spin–orbit coupling or a Hubbard U. D4 adds an attraction between pairs of atoms, whose strength goes by their elements, their numbers of neighbours and their estimated charges, and a term for triples. For many elements the pairs' strength can change abruptly with the number of neighbours, which put steps of up to 40 meV per atom in the energies of their measured crystals as we scaled the cells. Such steps turned up with Be, Na, Mg, K, Ca, Cr, Mn, Fe, Co, Ni, Rb, Sr, Tc, Ru, Pd, In, Sn, Cs, Ba, Eu, Re, Os, Tl and Pb, though seldom with some of them. Smaller ones, of up to about 7 meV per atom, also turned up with some of the other elements, most often Mo and W.", "caveats": ["Holding 4f in the core leaves false steps in formation energy. Beyond La's own error against measurement, our sesquioxides in plain r²SCAN are bound too weakly by 0.4 eV for each Pr, 0.25 for Nd and 0.1 for Sm, and too strongly by up to 0.1 for Tb to Er and 0.2 for Tm.", "The steps are smaller in alloys. The energy above competing phases mostly cancels these steps. A frozen 4f shell overstates the lanthanides' contraction. In our r²SCAN tests against measured cells, insulators' volumes were typically 2% too large with Pr or Nd and 1 to 2% too small with Dy to Tm, against 0.5% too large with Y, La or Lu.", "Our PAW files hold the 4f electrons of Ho in the core, as those of a trivalent ion, so its 4f moments and levels are left out unless a method treats that shell by name."]}, "notes": ["Ho is calculated as trivalent, with its 4f electrons held in the core, so their moment and levels are left out. Its PAW file is pslibrary's, regenerated by Quantum ESPRESSO 7.5's atomic code with an added f projector that was set by agreement with VASP.", "Holding 4f in the core leaves false steps in formation energy. Beyond La's own error against measurement, our sesquioxides in plain r²SCAN are bound too weakly by 0.4 eV for each Pr, 0.25 for Nd and 0.1 for Sm, and too strongly by up to 0.1 for Tb to Er and 0.2 for Tm. Gd's and Lu's, with 4f in the valence, are 0.15 and 0.2 too weak on that scale. The steps are smaller in alloys. The energy above competing phases mostly cancels these steps. A frozen 4f shell overstates the lanthanides' contraction. In our r²SCAN tests against measured cells, insulators' volumes were typically 2% too large with Pr or Nd and 1 to 2% too small with Dy to Tm, against 0.5% too large with Y, La or Lu.", "The dispersion term of r²SCAN+D4 can change abruptly with an atom's number of neighbours. As we scaled measured crystals' cells, this put steps of up to 10 meV per atom in the energies of some with Ba. We didn't check this crystal or its elements' references for such a step. One could make its cell and energy wrong."], "values": {"volume_Å3_per_atom": 13.36, "density_g_per_cm3": 8.43, "formation_energy_eV_per_atom": -3.078, "band_gap_eV": 1.59, "least_direct_gap_eV": 1.59, "magnetic_order_without_4f_moments": "antiferromagnetic", "net_spin_moment_without_4f_moments_μB_per_formula_unit": 0.0, "largest_atomic_spin_moment_without_4f_moments_μB": 0.63}, "structure": {"cell": {"a": 12.074, "b": 5.622, "c": 7.085}, "sites": [["Ba", "4c", 0.0951, 0.25, 0.0697], ["Ho", "4c", 0.2119, 0.25, 0.6156], ["Ho", "4c", 0.4257, 0.25, 0.8975], ["Cu", "4c", 0.3393, 0.25, 0.2843], ["O", "4c", 0.3994, 0.25, 0.5825], ["O", "8d", 0.0674, 0.5062, 0.6643], ["O", "8d", 0.2275, 0.004, 0.3564]], "relaxed_in": "r²SCAN+D4", "starting_structure": "a measured one from the Crystallography Open Database", "before_relaxation": {"space_group": "Pnma", "cell": {"a": 12.182, "b": 5.663, "c": 7.134}, "sites": [["Ba", "4c", 0.0952, 0.25, 0.0696], ["Ho", "4c", 0.2116, 0.25, 0.6162], ["Ho", "4c", 0.426, 0.25, 0.8957], ["Cu", "4c", 0.3405, 0.25, 0.287], ["O", "4c", 0.3996, 0.25, 0.5806], ["O", "8d", 0.0672, 0.5073, 0.666], ["O", "8d", 0.2278, 0.004, 0.3562]]}}, "measured": ["Measured at an unlisted temperature: a = 12.182 Å, b = 5.663 Å and c = 7.134 Å (Salinas-Sanchez et al., Journal of Solid State Chemistry, 1992; COD 1006052). The relaxed volume is 2.3% smaller. In the measured cell, the relaxed fractional coordinates put every atom within 0.03 Å of its measured place."], "notes_on_the_results": {"notes": ["Relaxed BaHo₂CuO₅: space group Pnma, 36 atoms in the primitive cell, 13.36 Å³ per atom, 8.43 g/cm³", "Neighbours: Ba has 11 O at 2.60 to 3.23 Å. Ho1 has 7 O at 2.28 to 2.34 Å. Ho2 has 7 O at 2.25 to 2.36 Å and 1 Cu at 2.93 Å. Cu has 5 O (2 at 1.97, 2 at 2.00 and 1 at 2.23 Å) and 2 Ho at 2.81 and 2.93 Å [CuO₅ square pyramid]. O1 has 1 Cu at 2.23 Å, 2 Ho at 2.25 and 2.28 Å and 3 Ba (1 at 2.60 and 2 at 2.81 Å). O2 and O3 have 1 Cu at 1.97 to 2.00 Å, 3 Ho at 2.28 to 2.36 Å and 2 Ba at 2.93 to 3.23 Å. The shortest Ba–Cu distance is 3.26 Å, Ho–Ho 3.26 Å, Ba–Ho 3.51 Å and Ba–Ba 3.76 Å.", "Formation energy: −3.078 eV per atom, from bcc Ba (space group Im-3m), hcp Ho (space group P6_3/mmc, with weak ferromagnetic 5d moments in r²SCAN+D4), fcc Cu (space group Fm-3m) and O₂ molecules.", "Magnetism: antiferromagnetic, with no net moment. Spins are opposed in half of the Cu–Cu pairs at 5.01 Å and in all at 5.62 Å. The spins form alternating (011) layers, 4.4 Å apart. The moments within atomic spheres, whose radii are about 0.4 of each atom's shortest bond and so grow with it, are Cu ±0.63, O2 ±0.08, O3 ±0.09 μB. Ho's 4f moment is left out, since its 4f electrons are held in the core.", "This is the lowest state found from 14 collinear starts. On the structure relaxed from parallel spins, rougher runs with fewer k-points give the states these energies in meV per Cu, by the share of Cu–Cu pairs that are opposed: this order (half at 5.01 Å, half at 5.68 Å, none at 6.06 Å and all at 7.08 Å), −10.5; half at 5.01 Å, half at 5.68 Å, none at 6.06 Å and none at 7.08 Å, −10.5; none at 5.01 Å, all at 5.68 Å, all at 6.06 Å and none at 7.08 Å, −8.7; all at 5.01 Å, none at 5.68 Å, all at 6.06 Å and none at 7.08 Å, −7.0; parallel, 0. With the full k-points, and relaxed only where that promised a gain, this state lies 10.6 meV per Cu below parallel spins. Relaxing this order promised next to no gain, so its structure is the one to which the parallel start relaxed. The list leaves out further states, from −6.9 up.", "Band gap (r²SCAN+D4): 1.59 eV, direct. That is in the zone of the magnetic cell, which is twice as large as the crystal's primitive cell and folds its bands."]}, "run_times": {"this_calculation": ["The learned potential PET-OMat, first guess at the structure, which DFT may not use (36 atoms): 11 s on 4 vCPUs (AMD EPYC).", "Our DFT code, r²SCAN+D4 single point, 22 runs (spin-polarised): from 10 s (36 atoms, 24 k-points) to 58 s (72 atoms, 48 k-points) on 16 vCPUs, summing to 9.7 min.", "Our DFT code, r²SCAN+D4 single point (36 atoms, 24 k-points, light settings): 24 s on 4 vCPUs (Intel Xeon).", "Our DFT code, r²SCAN+D4 relaxation (36 atoms, 40 k-points, spin-polarised, 5 steps): 40 s on 16 vCPUs (AMD EPYC).", "Our DFT code, r²SCAN+D4 single point with band energies, 4 runs (72 atoms, 48 k-points, spin-polarised): from 2.3 min (bands at 15 k-points) to 4.2 min (bands at 34 k-points) on 16 vCPUs, summing to 12 min.", "Together these used 6.0 vCPU-hours."]}}